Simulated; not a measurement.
{"formula": "V2RhIr", "space_group": "Amm2", "property": "altermagnetism and spin splitting", "method": {"name": "r²SCAN", "program": "The DFT code and BoltzTraP2 26.3.1", "known_error": "Its classing of a given order agreed with a second analysis for all 137 antiferromagnets in our tests, and r²SCAN overstated the largest splitting by 40% in the one metal that we set against photoemission (Yang et al., arXiv:2405.12575)."}, "notes": ["In the calculated order, spins are opposed in all of the V–V pairs at 2.35 Å and in none at 2.80 Å. The real crystal's pattern can be another."], "caution": "Some of these results are doubtful; see the notes after them.", "structure": {"cell": {"a": 2.802, "b": 5.744, "c": 6.715}, "sites": [["V", "4d", 0, 0.2046, 0], ["Rh", "2b", 0.5, 0, 0.2846], ["Ir", "2b", 0.5, 0, 0.7178]], "relaxed_in": "r²SCAN", "starting_structure": "a calculated one from the Open Quantum Materials Database"}, "values": {"is_altermagnet": true, "largest_spin_moment_within_a_sphere_μB": 0.37, "wave_type": "d", "mean_splitting_in_the_top_1_eV_of_filled_states_eV": 0.016, "mean_splitting_in_the_bottom_1_eV_of_empty_states_eV": 0.026, "largest_splitting_in_those_filled_states_eV": 0.094, "largest_spin_polarisation_of_a_current_percent": null, "is_clearly_below_other_sorts_of_order": false, "best_other_order_less_best_altermagnet_meV_per_magnetic_atom": -0.6}, "ground_state": {"method": "r²SCAN", "program": "dft", "energy_above_hull_meV_per_atom": 0, "magnetic_order": "antiferromagnetic", "kind_of_order_is_decided_in_this_method": false}, "notes_on_the_results": {"notes": ["It is an altermagnet, of d-wave type. No translation or inversion takes one spin's atoms to the other's, but a twofold rotation does. So the two spins' bands are split, with a sign that changes across two surfaces through Γ. Of the orders that were searched, the best that isn't an altermagnet lies within 4 meV per V of it, which is too close to rank. That compares the best order of each sort on the structure and k-points of the search's rougher runs, and so leaves out what each gains by relaxing. An order that alternates from cell to cell is no altermagnet. For each of the 5 distinct ways to double the cell, the one that is most like this order was also run, with no atom moved from this order's own relaxed structure. The lowest of those, which alternates across the (011) planes, lies within 4 meV per V of it, which is too close to rank. The energy that is given for the best other order counts the lowest of the doubled cells too.", "The splittings leave out spin–orbit coupling, and are between each band and the same band of the other spin at its k-point. A mean splitting is over a mesh of 1,009 k-points that is skewed to keep off the planes where symmetry allows no splitting. The largest splitting found in the top 1 eV of the filled states is 0.094 eV, between −0.81 and −0.71 eV from the Fermi level, at a point near k = (0.08, 0.5, 0.5). Bands are paired in order of energy, which understates a splitting where they cross. By BoltzTraP2, at 300 K and with one relaxation time for both spins, a current is polarised by 1% at most, which is less than the k-mesh resolves. Here k is in the reciprocal axes of the conventional cell.", "The remaining notes are on the crystal's structure and ground state.", "The magnetic order is undecided, since the lowest states are too close to rank with confidence. DFT often gives a metal weak moments that the real one lacks, so this one's may not be real."]}, "run_times": {"this_property": ["r²SCAN single point with band energies (4 atoms, 4,056 k-points, bands at 504 k-points, spin-polarised): 39 s on 16 vCPUs (AMD EPYC).", "BoltzTraP2, band interpolation and Boltzmann transport for one spin (4 atoms, 7 bands, 1,022 irreducible k-points): 10 s on 16 vCPUs (AMD EPYC).", "r²SCAN single point, 6 runs (spin-polarised): from 48 s (4 atoms, 1,024 k-points) to 96 s (8 atoms, 512 k-points) on 4 vCPUs (AMD EPYC), summing to 7.6 min.", "r²SCAN single point, 3 runs (8 atoms, 512 k-points, spin-polarised): 27 to 37 s each on 16 vCPUs (AMD EPYC), summing to 94 s.", "Together these used 69 vCPU-minutes."]}}